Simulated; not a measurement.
{"formula": "RbLi2TeI", "space_group": "I4mm", "property": "spin–orbit splittings at the band edges", "method": {"name": "r²SCAN with spin–orbit coupling", "program": "dft", "known_error": "In our tests on 11 semiconductors with no atom heavier than tellurium, r²SCAN's split-off energies were typically 5% under the measured ones (in Carrier and Wei, arXiv:cond-mat/0403409), while its gaps are usually too narrow, and its spin splittings have had only one test against measurement (Sakano et al., arXiv:1205.3005)."}, "notes": ["The bands, and so the gap, were made self-consistent with spin–orbit coupling, with no atom moved.", "Coordinates of k are in the reciprocal axes of the conventional cell.", "The remaining notes are on the crystal's structure and ground state.", "The gap in r²SCAN+rVV10 is typically 20 to 30% too narrow, by our tests.", "With spin–orbit coupling a gap in r²SCAN+rVV10 is usually too narrow, so it needn't be nearer the real one than the gap without."], "values": {"r²SCAN_gap_without_the_coupling_eV": 3.23, "r²SCAN_gap_with_the_coupling_eV": 3.12, "valence_top_at": "zone-boundary point k = (0, 0, 1)", "conduction_bottom_at": "Γ", "valence_spin_splitting_meV": 0, "valence_spin_splitting_coefficient_α_eV_Å": "under 0.05", "conduction_spin_splitting_meV": 0, "conduction_spin_splitting_coefficient_α_eV_Å": 0.06}, "structure": {"cell": {"a": 4.573, "c": 14.98}, "sites": [["Rb", "2a", 0, 0, 0], ["Li", "4b", 0, 0.5, 0.2248], ["Te", "2a", 0, 0, 0.6295], ["I", "2a", 0, 0, 0.3432]], "relaxed_in": "r²SCAN+rVV10", "starting_structure": "a calculated one from the Alexandria database"}, "ground_state": {"method": "r²SCAN+rVV10", "program": "dft", "energy_above_hull_meV_per_atom": 60, "magnetic_order": "none"}, "notes_on_the_results": {"notes": ["Without the coupling, neither edge is a threefold level that lies clear of the other bands, so no split-off energy is given.", "Spins at the valence edge: the band's two branches lie within 1 meV of each other. Near the zone-boundary point k = (0, 0, 1) they have no splitting that is linear in k, or one with a coefficient under 0.05 eV Å.", "Spins at the conduction edge: the band's two branches lie within 1 meV of each other. Near Γ they part by 2αk, with a linear coefficient α of 0.06 eV Å across [0 0 1] and next to nothing along it. The spins circle round the point at right angles to k, in Rashba's pattern. Their component along any one axis makes up at most 50% of their squared length, with each direction of k weighted by its splitting squared. Rashba's pattern makes up 100% of the spins' squared length, with the same weights."]}, "run_times": {"this_property": ["r²SCAN single point, 2 runs (5 atoms): 6 s (75 k-points) and 11 s (243 k-points) on 4 vCPUs (Intel Xeon).", "r²SCAN single point with band energies, 2 runs (5 atoms, 75 k-points): 8 s (bands at 13 k-points) and 10 s (bands at 55 k-points) on 4 vCPUs (Intel Xeon).", "r²SCAN+SOC single point with band energies (5 atoms, 75 k-points, with a search for the band edges over many further k-points): 12 s on 16 vCPUs (Intel Xeon).", "Together these used 5.5 vCPU-minutes."]}}